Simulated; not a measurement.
{"formula": "La4Y3In4", "space_group": "Immm", "property": "relaxed structure and formation energy", "method": {"name": "r²SCAN", "program": "dft", "known_error": "On alloys and other crystals with few anions or none in our tests, it missed measured formation enthalpies by 0.05 eV per atom and volumes by 1.5% on average. Its competing phases and elements may have used any of our builds. Put on one zero, their energies agreed within 0.13 meV per atom in nine of ten, but about one magnetic run in fifty ended in another state."}, "notes": ["A learned potential took the relaxation's first steps, and DFT finished it. No distortion of lower symmetry was looked for, except any that an order of spins or orbitals brings, so the crystal may be unstable against one.", "The hull is built from a list of measured and predicted phases of these elements, in the same method. Most of those were relaxed by a learned potential and then loosely by DFT, which in a few left the potential's cell as it was.", "In our tests the cohesive energies of 22 transition metals missed by 0.4 eV per atom on average, and a compound carries its elements' errors in proportion.", "The states at the Fermi level are averaged over about 0.1 eV.", "A label such as Y1 counts that element's sites, in the structure's order.", "The formation energy is relative to double hcp La, hcp Y (ferromagnetic in r²SCAN, unlike the real metal; the moments lower that metal by about 40 meV per Y atom) and tetragonal In.", "Our list of phases has no other structure of this formula, so none was compared."], "structure": {"cell": {"a": 3.618, "b": 9.592, "c": 19.864}, "sites": [["La", "8l", 0, 0.3355, 0.3368], ["Y", "2a", 0, 0, 0], ["Y", "4j", 0.5, 0, 0.4109], ["In", "4h", 0, 0.2228, 0.5], ["In", "4i", 0, 0, 0.282]], "relaxed_in": "r²SCAN", "before_relaxation": {"source": "a calculated one from the Alexandria database", "space_group": "Immm", "cell": {"a": 3.626, "b": 9.534, "c": 19.907}, "sites": [["La", "8l", 0, 0.3338, 0.3375], ["Y", "2a", 0, 0, 0], ["Y", "4j", 0.5, 0, 0.4091], ["In", "4h", 0, 0.2209, 0.5], ["In", "4i", 0, 0, 0.2806]]}}, "values": {"formation_energy_eV_per_atom": -0.46, "energy_above_hull_meV_per_atom": 79, "cohesive_energy_eV_per_atom": 3.89, "band_gap_eV": 0.0, "states_at_fermi_level_per_eV_per_atom": 0.78, "unenhanced_sommerfeld_coefficient_mJ_per_K2_per_mol_of_atoms": 1.85, "density_g_per_cm3": 6.17, "volume_Å3_per_atom": 31.33, "magnetic_order": "none", "dimensions_of_bonding": 3, "is_polar": false, "nearest_neighbours_Å": {"Y–In": 3.14, "La–La": 3.16}, "neighbours": {"La": "3 La (1 at 3.16 and 2 at 3.62 Å), 4 In (2 at 3.37, 1 at 3.40 and 1 at 3.42 Å) and 4 Y (2 at 3.97 and 2 at 4.03 Å)", "Y1": "4 In at 3.22 Å, 2 Y at 3.62 Å and 8 La at 4.03 Å", "Y2": "6 In (2 at 3.14 and 4 at 3.31 Å), 3 Y (1 at 3.54 and 2 at 3.62 Å) and 4 La at 3.97 Å", "In1": "6 Y (2 at 3.22 and 4 at 3.31 Å), 2 La at 3.42 Å and 2 In at 3.62 Å", "In2": "2 Y at 3.14 Å, 6 La (4 at 3.37 and 2 at 3.40 Å) and 2 In at 3.62 Å"}, "lowest_mixture_of_other_formulas": [{"formula": "Y3In2", "space_group": "I4/mcm", "share_of_atoms": 0.455, "formation_energy_eV_per_atom": -0.592, "structure_is_by_analogy": true}, {"formula": "La5In3", "space_group": "I4/mcm", "share_of_atoms": 0.364, "formation_energy_eV_per_atom": -0.547, "structure_is_by_analogy": true}, {"formula": "La3In", "space_group": "P6_3/mmc", "share_of_atoms": 0.182, "formation_energy_eV_per_atom": -0.392, "structure_is_by_analogy": true}], "energy_above_that_mixture_meV_per_atom": 79}, "notes_on_the_results": {"notes": ["The La₃In in the mixture lies 6 meV per atom below a measured form, which is in space group Pm-3m (COD 1538828).", "No lower state came from starting with parallel or opposed spins."]}, "run_times": {"relaxation_and_ground_state": ["The learned potential PET-MAD, first guess at the structure, which DFT may not use (11 atoms): 9 s on 4 vCPUs (AMD EPYC).", "r²SCAN single point, 8 runs (11 atoms): from 14 s (96 k-points, light settings) to 52 s (96 k-points, spin-polarised, light settings) on 4 vCPUs (AMD EPYC), summing to 3.8 min.", "r²SCAN single point, 5 runs: from 13 s (11 atoms, 320 k-points) to 1.8 min (22 atoms, 48 k-points, spin-polarised, light settings) on 16 vCPUs (AMD EPYC), summing to 4.2 min.", "r²SCAN relaxation (11 atoms, 120 k-points, 5 steps): 14 s on 16 vCPUs (AMD EPYC).", "r²SCAN single point with band energies (11 atoms, 192 k-points, bands at 137 k-points): 23 s on 16 vCPUs (AMD EPYC).", "Together these used 92 vCPU-minutes."]}}